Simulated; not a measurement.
{"formula": "ScOF", "space_group": "Pnma", "property": "refractive index and optical absorption", "method": {"name": "r²SCAN by independent particles, moved to HSE06's gap, without excitons, local fields, phonons or spin–orbit coupling", "program": "dft", "known_error": "In our tests on 54 crystals with direct gaps over 1.2 eV, it missed the refractive index measured below the gap by 3% on average, while Abbe numbers were about a quarter too high, and absorption near the edge was often only half the measured."}, "notes": ["The onsets share the error of HSE06's gap. In our tests on 19 crystals other than halides to which it gave over 6 eV, HSE06 missed the measured gap, mostly an edge of absorption, by 0.65 eV on average, and was usually too narrow.", "Coordinates of k are in the reciprocal axes of the conventional cell.", "The remaining notes are on the crystal's structure and ground state.", "The gap in r²SCAN is typically 20 to 30% too narrow, by our tests."], "caution": "The crystal's structure or ground state is in some doubt; see the notes after the results.", "structure": {"cell": {"a": 7.25, "b": 3.412, "c": 5.394}, "sites": [["Sc", "4c", 0.1608, 0.25, 0.1336], ["O", "4c", 0.3718, 0.25, 0.4033], ["F", "4c", 0.3889, 0.25, 0.8814]], "relaxed_in": "r²SCAN", "starting_structure": "a calculated one from the Open Quantum Materials Database"}, "values": {"refractive_index_at_long_wavelengths": 1.83, "electronic_permittivity": 3.35, "refractive_index_at_589_nm": 1.85, "refractive_index_at_589_nm_by_polarisation": {"along a": 1.88, "along b": 1.86, "along c": 1.82}, "birefringence_at_long_wavelengths": 0.051, "birefringence_at_589_nm": 0.055, "abbe_number": 50, "onset_of_direct_absorption_at_1_per_μm_eV": 7.06, "onset_above_band_gap_eV": 0.14, "onset_of_direct_absorption_at_10_per_μm_eV": 7.24, "direct_absorption_at_589_nm_per_μm": 0, "efficiency_of_an_ideal_solar_cell_0.5_μm_thick_by_direct_absorption_percent": 0.0}, "ground_state": {"method": "r²SCAN", "program": "dft", "energy_above_hull_meV_per_atom": 38, "magnetic_order": "none"}, "notes_on_the_results": {"notes": ["Every transition is moved up by 1.42 eV, which makes the least direct gap 7.06 eV, as in HSE06. The band gap in HSE06 is 6.92 eV, and without phonons nothing is absorbed between the two.", "The transition across r²SCAN's least direct gap, at a point near k = (0, 0.25, 0), is weak: its Kane energy 2|p|²/m is 0.38 eV, as a mean over polarisations (0.00 along a, 1.1 along b and 0.00 along c). The first transition at that point whose mean Kane energy is 1 eV or more lies 0.57 eV higher.", "The polarisations' onsets lie close together: their spread, from where one reaches 1 per μm to where all do, is 0.07 eV.", "Up to 14 eV, the mean ε₂, smoothed by 0.1 eV, has peaks of 4.8 at 8.2 eV and 7.6 at 10.3 eV.", "The remaining notes are on the crystal's structure and ground state.", "The crystal lies 38 meV per atom above another structure of this formula, one from the Materials Project in space group P2_1/c."]}, "run_times": {"this_property": ["HSE06 single point with band energies (12 atoms, 54 k-points, bands at 9 k-points): 12 s on 16 vCPUs (AMD EPYC).", "r²SCAN single point with independent-particle optics (12 atoms, 120 k-points, 60-point k-mesh for the optics, 102 bands, k·p interpolation between the k-points): 57 s on 4 vCPUs (Intel Xeon).", "r²SCAN single point with independent-particle optics (12 atoms, 120 k-points, 1 k-point for the optics, 43 empty bands): 20 s on 4 vCPUs (Intel Xeon).", "Together these used 8.3 vCPU-minutes."]}}